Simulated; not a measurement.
{"formula": "Ba5In4Te4S7", "space_group": "Imm2", "property": "an insulator's quasiparticle gap, as photoemission measures it", "method": {"name": "G₀W₀, starting from the crystal as relaxed in r²SCAN+rVV10", "program": "dft", "settings": {"start": "PBE"}, "as_run": ["G₀W₀ from PBE, by the DFT code, on the structure that r²SCAN+rVV10 relaxed in the DFT code, with the screening's full dependence on frequency and without spin–orbit coupling or phonons."], "by_quantity": ["band gap, least direct gap: G₀W₀ from PBE"], "in_general": "One step of many-body perturbation theory corrects a starting functional's band edges for screened exchange and correlation. Excitons, phonons and spin–orbit coupling, which usually lower absorption edges, are left out. Started from r²SCAN it averaged 0.1 eV above 24 simple solids' measured gaps, and started from HSE06 0.3, scattering by 0.2. From r²SCAN, shallow filled d levels left gaps too narrow, by 1.4 eV in CuCl and 0.5 in ZnO, probably partly because our basis is incomplete. The DFT code calculates the quasiparticle levels. Our own scripts extrapolate them in plane waves and k-points, interpolate the corrections onto the crystal's denser bands, and for heavy atoms may estimate spin–orbit coupling from its effect in r²SCAN.", "caveats": ["One step of GW depends on its start. From PBE it usually leaves gaps too narrow, most with shallow filled d levels, or where it more than doubles PBE's gap."]}, "notes": ["G₀W₀ from PBE, by the DFT code, on the structure that r²SCAN+rVV10 relaxed in the DFT code, with the screening's full dependence on frequency and without spin–orbit coupling or phonons."], "values": {"band_gap_by_G₀W₀_from_PBE_in_eV": 2.24, "least_direct_gap_by_G₀W₀_from_PBE_in_eV": 2.24, "excess_of_the_least_direct_gap_over_the_band_gap_by_G₀W₀_from_PBE_in_eV": 0}, "structure": {"cell": {"a": 4.391, "b": 39.104, "c": 7.361}, "sites": [["Ba", "2a", 0, 0, 0], ["Ba", "4d", 0, 0.1134, 0.1506], ["Ba", "4d", 0, 0.1846, 0.6505], ["In", "4d", 0, 0.302, 0.6298], ["In", "4d", 0, 0.4458, 0.0092], ["Te", "4d", 0, 0.0893, 0.6524], ["Te", "4d", 0, 0.2407, 0.0633], ["S", "2b", 0, 0.5, 0.1831], ["S", "4d", 0, 0.3418, 0.8835], ["S", "4d", 0, 0.3474, 0.3977], ["S", "4d", 0, 0.4476, 0.6744]], "relaxed_in": "r²SCAN+rVV10", "starting_structure": "a measured one from the Crystallography Open Database"}, "notes_on_the_results": {"notes": ["Band gap by G₀W₀: 2.24 eV, direct, at Γ.", "In PBE, G₀W₀'s two edge states lie 1.26 eV apart. With bare exact exchange in place of PBE's exchange and correlation they would lie 6.9 eV apart, so screening takes back 4.7 eV. The quasiparticles' weights Z are 0.76 at the top and 0.79 at the bottom.", "Convergence: 36 k-points, with the screening and the empty bands cut off at 100 eV, give an unconverged 2.21 eV. Extrapolating the mesh, from 15 and 36 points, changes that by 0.00 eV. Extrapolating the basis, by runs with harder PAW files and cutoffs of up to 260 eV on a coarser mesh, and by a remainder that is fitted to higher cutoffs in small cells, changes it by +0.03 eV. The numerical error is about ±0.05 eV, mostly from the basis.", "Spin–orbit coupling narrows r²SCAN's gap by 0.07 eV."], "on_the_method": {"caveats": ["The numerical error is about ±0.05 eV, mostly from the basis."], "uncertainty_of_the_calculation": {"band gap": "0.05 eV"}}}, "run_times": {"this_calculation": ["G₀W₀@PBE quasiparticle energies with their ground state, 3 runs (20 atoms): from 3.8 min (3 k-points, 1,664 bands, 105 eV screening cutoff) to 20 min (3 k-points, 3,162 bands, 165 eV screening cutoff) on 16 vCPUs (AMD EPYC), summing to 34 min.", "G₀W₀@PBE quasiparticle energies with their ground state, 3 runs (20 atoms): from 19 min (15 k-points, 1,539 bands, 100 eV screening cutoff) to 57 min (36 k-points, 1,539 bands, 100 eV screening cutoff) on 60 vCPUs (AMD EPYC), summing to 1.9 h.", "G₀W₀@PBE quasiparticle energies with their ground state (20 atoms, 3 k-points, 1,539 bands, 100 eV screening cutoff): 22 min on 4 vCPUs (Intel Xeon).", "r²SCAN+rVV10 single point with band energies, 2 runs (20 atoms, 36 k-points): 9 s (bands at 7 k-points) and 13 s (bands at 5 k-points) on 16 vCPUs (AMD EPYC).", "r²SCAN single point (20 atoms, 36 k-points): 30 s on 4 vCPUs (AMD EPYC).", "r²SCAN single point (20 atoms, 80 k-points): 15 s on 16 vCPUs (AMD EPYC).", "r²SCAN single point with band energies (20 atoms, 36 k-points, bands at 38 k-points): 33 s on 16 vCPUs (AMD EPYC).", "r²SCAN single point with band energies, 2 runs (20 atoms, 36 k-points): 46 s (bands at 8 k-points) and 62 s (bands at 1 k-point) on 4 vCPUs.", "r²SCAN+SOC single point with band energies (20 atoms, 36 k-points, with a search for the band edges over many further k-points): 48 s on 16 vCPUs (AMD EPYC).", "Together these used 125 vCPU-hours."]}}